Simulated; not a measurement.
{"formula": "Mg30NiMnO32", "space_group": "P4/mmm", "property": "electric field gradients and quadrupole couplings", "method": {"name": "r²SCAN+U (U = 2.4 eV on Ni and 1.7 eV on Mn)", "program": "our DFT code", "known_error": "In our tests on 74 crystals, none a known magnet or with a U, 83 quadrupole couplings lay typically 10% from the measured ones, but small ones can be far off, and in four salts with nearly degenerate d orbitals Fe's Mössbauer splittings were mostly 1.6 to 3 times too large."}, "notes": ["The gradients are for atoms at rest. Vzz is the tensor's principal value of largest size. A coupling is the size of eQVzz/h, for the isotope's tabulated quadrupole moment Q (Stone, IAEA, INDC(NDS)-0833, 2021). A site's number counts its element's sites in the structure's order.", "The gradient at Ni is less sure than the known error says. In our repeats of gradients over 0.3 × 10²¹ V/m² that passed our other checks, our DFT code's and VASP's sizes differed by over a quarter at 17 of 48 sites of Ni and 12 of 44 of Ir, against 4% of all others.", "The gradients are those of the magnetic state, whose order, uneven filling of the orbitals or slight distortion can give a site a gradient or an asymmetry that the structure's symmetry forbids. Where it makes a site's atoms differ, the largest is given. An NQR line leaves out the hyperfine field of that order, which would split it.", "The remaining notes are on the crystal's structure and ground state.", "In our tests on oxides, the gap in r²SCAN with a U missed measured ones by 0.5 eV on average, and was about as often too wide as too narrow.", "r²SCAN+U can choose the wrong magnetic order, or give one to a crystal that really has none."], "caution": "Some of these results are doubtful; see the notes after them.", "values": {"sites": {"Mg1": {"Vzz_1e21_V_per_m2": -0.007, "asymmetry": 0.0, "isotope": "25Mg", "quadrupole_coupling_size_MHz": 0.035, "highest_NQR_line_MHz": 0.011}, "Mg2": {"Vzz_1e21_V_per_m2": 0.12, "asymmetry": 0.0, "isotope": "25Mg", "quadrupole_coupling_size_MHz": 0.576, "highest_NQR_line_MHz": 0.173}, "Mg3": {"Vzz_1e21_V_per_m2": -0.69, "asymmetry": 0.03, "isotope": "25Mg", "quadrupole_coupling_size_MHz": 3.31, "highest_NQR_line_MHz": 0.994}, "Mg4": {"Vzz_1e21_V_per_m2": -0.105, "asymmetry": 0.15, "isotope": "25Mg", "quadrupole_coupling_size_MHz": 0.505, "highest_NQR_line_MHz": 0.151}, "Mg5": {"Vzz_1e21_V_per_m2": 0.042, "asymmetry": 0.57, "isotope": "25Mg", "quadrupole_coupling_size_MHz": 0.203, "highest_NQR_line_MHz": 0.058}, "Mg6": {"Vzz_1e21_V_per_m2": 0.098, "asymmetry": 0.67, "isotope": "25Mg", "quadrupole_coupling_size_MHz": 0.472, "highest_NQR_line_MHz": 0.132}, "Mg7": {"Vzz_1e21_V_per_m2": 0.057, "asymmetry": 0.35, "isotope": "25Mg", "quadrupole_coupling_size_MHz": 0.275, "highest_NQR_line_MHz": 0.081}, "Mg8": {"Vzz_1e21_V_per_m2": 0.106, "asymmetry": 0.78, "isotope": "25Mg", "quadrupole_coupling_size_MHz": 0.512, "highest_NQR_line_MHz": 0.14}, "Ni": {"Vzz_1e21_V_per_m2": -3.0, "asymmetry": 0.0, "isotope": "61Ni", "quadrupole_coupling_size_MHz": 11.8, "highest_NQR_line_MHz": 5.88}, "Mn": {"Vzz_1e21_V_per_m2": 0.56, "asymmetry": 0.0, "Vzz_axis": "along c (towards a neighbouring O)", "isotope": "55Mn", "quadrupole_coupling_size_MHz": 4.44, "highest_NQR_line_MHz": 1.33}, "O1": {"Vzz_1e21_V_per_m2": -0.084, "asymmetry": 0.0, "isotope": "17O", "quadrupole_coupling_size_MHz": 0.052, "highest_NQR_line_MHz": 0.016}, "O2": {"Vzz_1e21_V_per_m2": 3.3, "asymmetry": 0.0, "isotope": "17O", "quadrupole_coupling_size_MHz": 2.04, "highest_NQR_line_MHz": 0.612}, "O3": {"Vzz_1e21_V_per_m2": 0.121, "asymmetry": 0.24, "isotope": "17O", "quadrupole_coupling_size_MHz": 0.075, "highest_NQR_line_MHz": 0.022}, "O4": {"Vzz_1e21_V_per_m2": -0.057, "asymmetry": 0.77, "isotope": "17O", "quadrupole_coupling_size_MHz": 0.035, "highest_NQR_line_MHz": 0.01}, "O5": {"Vzz_1e21_V_per_m2": 0.164, "asymmetry": 0.37, "isotope": "17O", "quadrupole_coupling_size_MHz": 0.101, "highest_NQR_line_MHz": 0.03}, "O6": {"Vzz_1e21_V_per_m2": 2.26, "asymmetry": 0.07, "isotope": "17O", "quadrupole_coupling_size_MHz": 1.4, "highest_NQR_line_MHz": 0.419}, "O7": {"Vzz_1e21_V_per_m2": 0.49, "asymmetry": 0.07, "isotope": "17O", "quadrupole_coupling_size_MHz": 0.3, "highest_NQR_line_MHz": 0.09}, "O8": {"Vzz_1e21_V_per_m2": -0.059, "asymmetry": 0.96, "isotope": "17O", "quadrupole_coupling_size_MHz": 0.037, "highest_NQR_line_MHz": 0.01}}}, "structure": {"cell": {"a": 8.424, "c": 8.425}, "sites": [["Mg", "1a", 0, 0, 0], ["Mg", "1b", 0, 0, 0.5], ["Mg", "2e", 0, 0.5, 0.5], ["Mg", "2f", 0, 0.5, 0], ["Mg", "4j", 0.2506, 0.2506, 0], ["Mg", "4k", 0.2491, 0.2491, 0.5], ["Mg", "8s", 0.25, 0, 0.2498], ["Mg", "8t", 0.2496, 0.5, 0.2485], ["Ni", "1c", 0.5, 0.5, 0], ["Mn", "1d", 0.5, 0.5, 0.5], ["O", "2g", 0, 0, 0.2498], ["O", "2h", 0.5, 0.5, 0.2454], ["O", "4i", 0, 0.5, 0.2491], ["O", "4l", 0.2499, 0, 0], ["O", "4m", 0.2492, 0, 0.5], ["O", "4n", 0.2479, 0.5, 0], ["O", "4o", 0.2438, 0.5, 0.5], ["O", "8r", 0.2504, 0.2504, 0.25]], "relaxed_in": "r²SCAN+U (U = 2.4 eV on Ni and 1.7 eV on Mn)", "starting_structure": "a calculated one from the Materials Project"}, "ground_state": {"method": "r²SCAN+U", "program": "our DFT code", "energy_above_hull_meV_per_atom": 4, "magnetic_order": "ferrimagnetic", "kind_of_order_is_decided_in_this_method": false}, "notes_on_the_results": {"notes": ["By Löwdin's projections, Mn's d orbitals hold 5.31 electrons, and dxy + dx²−y² − (dxz + dyz)/2 − dz² is +0.01, with z along the axis of Vzz. These counts move charge from anions to cations, so they compare only between sites with like neighbours, and to about 0.03 electron. A positive imbalance makes Vzz more positive, but uneven p orbitals, which aren't counted, often outweigh it.", "Where the asymmetry is near 1, Vzz's sign and axis say little.", "The remaining notes are on the crystal's structure and ground state.", "The lowest calculated mixture of competing phases rests on the fitted energy of Ni, with which that metal's compounds are usually off by 0.1 eV for each of its atoms, and seldom by over 0.3. Alloys and other metal-rich compounds of Ni are left out in r²SCAN+U, and one of them might lower the mixture.", "The magnetic order is undecided, since the lowest states are too close to rank with confidence."]}, "run_times": {"this_property": ["Our DFT code, r²SCAN+U single point with electric field gradients (64 atoms, 96 k-points, spin-polarised): 45 s on 16 vCPUs (AMD EPYC).", "Our DFT code, r²SCAN+U single point (64 atoms, 96 k-points, spin-polarised): 58 s on 16 vCPUs (AMD EPYC).", "Together these used 27 vCPU-minutes."]}}